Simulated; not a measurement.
{"material": "amorphous SiO₂/largely crystalline HfO₂ with an oxide layer of 75% Ge and 25% Pa", "family": "dipole layers between amorphous silica and largely crystalline hafnia", "design": {"dopant": "Pa", "codopant": "Ge", "share": 75}, "added_cations_1e14_per_cm2": {"Ge": 5.44, "Pa": 1.81}, "method": "Learned potentials made this structure. NEP89 quenched the two films, and PET-MAD relaxed them, and then, with every mass set to 25 u, melted the middle of the stack at 5000 K, held it at 3200 K for 4.5 ps, cooled it to 1400 K in 9 ps and then to 100 K, and relaxed it. r²SCAN at 500 eV (PAW, Γ point, dipole correction) then relaxed it for up to 12 steps, towards 0.12 eV/Å. Atoms tagged 0 stayed where the potentials put them, and those tagged 2 moved as one body. The undoped stacks' and crystalline oxides' values were calculated beforehand in the DFT code, with the same PAW files. A threshold shift is the vacuum step of a blank, which is the same stack with a layer of HfO₂, less this stack's.", "check_against_measurements": "This method missed its check: for six elements, differences between mean shifts were 0.32 V off, where 0.25 was allowed and predicting no change gives 0.44. That supports a large change's direction, and not its size. The other quantities are unchecked. No measured shift was compared for Ge. No measured shift was compared for Pa.", "limits": "There is no silicon channel, gate metal or fixed charge, and the layer was put at the interface by hand. The potentials have no explicit long-range electrostatics. PET-MAD's energies favour large dipoles more than r²SCAN's do, so it probably exaggerates differences between layers. The slab's free faces can set its gap. The melt's height is fixed by an assumed volume for each oxide, which the added thickness mostly repeats.", "note": "This is one small glass. Its step scatters from glass to glass by 0.6 to 1.2 V, depending on the layer, so only the mean of many is a prediction. A state's shares are as the DFT code divides it among the atoms, and another division would give other shares.", "zero_of_the_shifts": "The blank only adds HfO₂ to HfO₂, which should shift nothing, yet its vacuum step lies 0.26 ± 0.05 V from that of the stack with no layer, for an unknown cause. So the zero of these shifts is unsure by about that much, and those from the blank were mostly more negative than the measured ones. This layer's mean shift is negative from the blank and positive from the stack with no layer, so the calculation doesn't show which way it moves a threshold.", "threshold_shift_of_all_cells_V": {"mean": -0.126, "standard_error": 0.066, "cells": 125, "mean_from_the_stack_with_no_layer": 0.135}, "r2SCAN": {"vacuum_step_hafnia_less_silica_eV": -1.248, "slab_gap_eV": 3.378, "highest_filled_state_shares": {"O": 0.88, "Si": 0.0, "Hf": 0.04, "Ge": 0.0, "Pa": 0.08}, "lowest_empty_state_shares": {"O": 0.12, "Si": 0.0, "Hf": 0.02, "Ge": 0.0, "Pa": 0.87}, "threshold_shift_V": -0.135, "largest_force_left_eV_per_angstrom": 0.064, "dopants": {"Ge": {"effective_coordination_number": 3.94, "oxygen_bond_angstrom": 1.755, "share_of_its_oxygens_on_Si": 0.38, "share_of_its_oxygens_on_Hf": 0.52}, "Pa": {"effective_coordination_number": 6.2, "oxygen_bond_angstrom": 2.232, "share_of_its_oxygens_on_Si": 0.0, "share_of_its_oxygens_on_Hf": 1.0}}, "Si_O_Si_bridges": 44, "oxygens_on_one_Si": 8, "O_O_bonds": 0}, "structure_from_the_learned_potentials": {"cell_angstrom": [10.5, 10.5, 29.0], "elements": "O O O O O O O O Si O Si O O O Si O Si O O Si O Si O O Si Si Si O O O Si O O O Si O Si O O O Si O O O O O O O O Si Si Si Si O Si O O O O Si O O Si O Si O Si O O O Si Si Hf O O Hf Hf O O O O Hf O O O O O Hf O Hf O O O O Hf O O Hf O Hf O Hf O O O O O O Hf O O O O Hf Hf Hf O Hf O O Hf O O O Hf O Hf O O O Hf Hf O O Hf O Hf O O O Hf O Hf O Ge O O O O O O Pa O O O O O Ge O O Ge Ge O Ge O Pa O Ge O", "tags": "0010101011011011001010000001111001010101011010001010001011110011101010112121222212122121111211212112121222112222121121221121221221221121111212111111111111111111111111111", "positions_angstrom": [[5.346, 7.885, 5.345], [6.791, 5.822, 5.746], [5.902, 0.337, 9.715], [0.037, 2.566, 6.561], [7.143, 7.029, 11.813], [3.437, 4.273, 7.98], [9.07, 7.58, 9.904], [1.665, 0.792, 5.593], [3.814, 8.908, 11.068], [7.257, 2.289, 10.475], [1.586, 2.216, 6.355], [7.501, 5.379, 9.865], [0.456, 9.492, 10.232], [2.336, 8.826, 7.091], [7.396, 0.941, 9.406], [1.592, 3.248, 9.656], [7.77, 0.373, 6.194], [4.191, 5.452, 5.721], [6.522, 3.449, 13.034], [1.474, 7.513, 7.568], [5.21, 1.541, 11.934], [8.383, 5.905, 6.015], [7.542, 0.557, 7.789], [5.347, 9.317, 7.541], [9.937, 8.491, 5.805], [5.214, 8.133, 8.656], [2.143, 9.734, 5.73], [10.284, 3.814, 11.574], [5.27, 8.919, 11.757], [3.946, 8.197, 9.619], [10.025, 0.064, 11.001], [5.153, 6.782, 7.741], [8.458, 3.424, 7.88], [1.852, 3.143, 13.031], [2.932, 2.97, 8.795], [3.465, 10.47, 10.767], [5.375, 6.476, 6.144], [5.432, 7.467, 13.921], [8.534, 5.994, 7.64], [2.831, 8.088, 11.991], [9.028, 3.075, 6.382], [7.697, 1.151, 12.866], [10.075, 4.912, 9.345], [8.937, 9.77, 5.894], [1.919, 5.244, 11.105], [9.098, 7.178, 5.268], [3.725, 9.862, 5.289], [1.899, 6.135, 6.788], [8.803, 0.387, 9.994], [8.52, 4.809, 8.75], [6.276, 8.079, 12.677], [2.922, 4.879, 6.549], [5.168, 9.394, 5.913], [10.449, 7.977, 7.259], [8.354, 10.272, 13.354], [0.84, 8.941, 5.026], [6.598, 7.967, 9.464], [0.347, 1.302, 11.663], [9.446, 9.788, 12.288], [0.343, 2.663, 12.547], [6.382, 10.398, 5.48], [2.355, 1.893, 7.741], [0.137, 7.882, 10.201], [4.102, 2.322, 9.677], [6.707, 2.17, 12.059], [8.192, 1.866, 5.686], [4.648, 1.044, 10.505], [2.261, 3.598, 5.757], [1.28, 7.281, 9.183], [8.988, 4.465, 5.53], [0.707, 4.388, 10.368], [7.602, 6.984, 10.254], [3.912, 2.396, 23.549], [6.794, 2.887, 18.171], [2.623, 4.149, 23.919], [5.227, 7.546, 18.571], [1.247, 4.148, 22.449], [0.124, 9.398, 22.152], [7.904, 5.891, 21.958], [7.899, 9.393, 21.958], [3.875, 4.185, 20.279], [3.909, 9.396, 23.55], [6.644, 5.826, 18.216], [5.378, 5.897, 22.151], [5.063, 7.646, 23.97], [6.682, 4.21, 20.351], [2.651, 9.396, 21.966], [5.328, 4.146, 18.863], [1.233, 5.895, 18.319], [7.852, 5.57, 16.272], [0.234, 7.279, 11.708], [7.869, 7.645, 23.911], [7.122, 0.642, 20.159], [4.122, 5.728, 18.338], [1.246, 7.649, 22.451], [9.174, 6.204, 17.873], [2.618, 0.646, 23.921], [2.718, 9.299, 19.771], [10.243, 8.59, 16.353], [3.914, 5.896, 23.547], [7.489, 7.559, 15.89], [6.498, 4.148, 22.444], [3.865, 7.548, 20.053], [10.309, 7.649, 23.974], [5.065, 4.147, 23.972], [2.621, 7.649, 23.922], [6.292, 9.844, 15.729], [1.384, 4.047, 20.231], [9.157, 9.396, 23.542], [2.654, 5.9, 21.966], [0.127, 2.398, 22.153], [5.373, 9.398, 22.154], [4.524, 2.161, 18.961], [9.159, 2.397, 23.542], [2.498, 2.214, 15.966], [8.277, 9.419, 16.688], [5.06, 0.647, 23.974], [2.748, 2.452, 19.856], [7.867, 0.649, 23.907], [10.308, 0.647, 23.971], [0.16, 7.775, 18.495], [7.276, 9.104, 13.398], [7.87, 4.15, 23.92], [6.644, 7.597, 20.3], [6.49, 0.648, 22.442], [7.901, 2.405, 21.959], [7.943, 9.229, 19.859], [0.13, 5.899, 22.158], [10.312, 4.146, 23.973], [1.905, 0.649, 20.274], [1.244, 0.648, 22.449], [9.159, 5.895, 23.545], [1.712, 8.963, 18.16], [9.147, 4.324, 19.855], [6.493, 7.648, 22.441], [1.368, 7.636, 20.305], [2.705, 5.868, 19.815], [9.762, 2.168, 18.811], [2.071, 2.716, 17.918], [2.652, 2.394, 21.967], [8.052, 5.992, 19.751], [5.375, 2.398, 22.153], [8.005, 2.494, 19.704], [4.067, 3.101, 15.044], [5.823, 8.161, 15.481], [9.196, 5.448, 14.737], [6.87, 8.87, 18.154], [9.236, 7.589, 20.072], [3.88, 0.894, 16.621], [1.774, 6.045, 13.727], [4.216, 4.862, 12.922], [5.623, 0.67, 17.612], [9.35, 9.483, 18.475], [7.685, 0.722, 17.271], [6.203, 4.896, 15.34], [4.668, 7.753, 16.662], [1.253, 0.718, 15.495], [0.413, 9.74, 15.22], [1.032, 3.76, 15.839], [9.896, 2.646, 13.864], [2.5, 4.784, 12.716], [9.958, 3.928, 15.079], [1.217, 8.906, 13.946], [1.455, 7.554, 12.903], [9.141, 10.276, 14.809], [0.127, 3.977, 18.248], [8.995, 3.755, 16.594], [5.244, 4.05, 14.145], [4.514, 9.672, 18.877]]}, "structure_after_r2SCAN": {"cell_angstrom": [10.5, 10.5, 29.0], "elements": "O O O O O O O O Si O Si O O O Si O Si O O Si O Si O O Si Si Si O O O Si O O O Si O Si O O O Si O O O O O O O O Si Si Si Si O Si O O O O Si O O Si O Si O Si O O O Si Si Hf O O Hf Hf O O O O Hf O O O O O Hf O Hf O O O O Hf O O Hf O Hf O Hf O O O O O O Hf O O O O Hf Hf Hf O Hf O O Hf O O O Hf O Hf O O O Hf Hf O O Hf O Hf O O O Hf O Hf O Ge O O O O O O Pa O O O O O Ge O O Ge Ge O Ge O Pa O Ge O", "tags": "0010101011011011001010000001111001010101011010001010001011110011101010112121222212122121111211212112121222112222121121221121221221221121111212111111111111111111111111111", "positions_angstrom": [[5.346, 7.885, 5.345], [6.791, 5.822, 5.746], [5.869, 0.293, 9.7], [0.037, 2.566, 6.561], [7.129, 6.994, 11.793], [3.437, 4.273, 7.98], [9.068, 7.525, 9.908], [1.665, 0.792, 5.593], [3.803, 8.87, 11.084], [7.275, 2.193, 10.502], [1.586, 2.216, 6.355], [7.472, 5.359, 9.84], [0.448, 9.403, 10.242], [2.336, 8.826, 7.091], [7.38, 0.866, 9.417], [1.574, 3.224, 9.634], [7.77, 0.373, 6.194], [4.191, 5.452, 5.721], [6.519, 3.314, 13.07], [1.474, 7.513, 7.568], [5.193, 1.473, 11.93], [8.383, 5.905, 6.015], [7.542, 0.557, 7.789], [5.347, 9.317, 7.541], [9.937, 8.491, 5.805], [5.214, 8.133, 8.656], [2.143, 9.734, 5.73], [10.243, 3.699, 11.557], [5.251, 8.876, 11.799], [3.957, 8.177, 9.628], [9.986, -0.054, 11.005], [5.153, 6.782, 7.741], [8.458, 3.424, 7.88], [1.8, 3.028, 13.013], [2.932, 2.97, 8.795], [3.446, 10.427, 10.775], [5.375, 6.476, 6.144], [5.404, 7.28, 13.88], [8.534, 5.994, 7.64], [2.819, 8.018, 11.975], [9.028, 3.075, 6.382], [7.656, 1.004, 12.888], [10.058, 4.9, 9.374], [8.937, 9.77, 5.894], [1.885, 5.16, 11.135], [9.098, 7.178, 5.268], [3.725, 9.862, 5.289], [1.899, 6.135, 6.788], [8.753, 0.238, 10.001], [8.52, 4.809, 8.75], [6.247, 7.995, 12.692], [2.922, 4.879, 6.549], [5.168, 9.394, 5.913], [10.449, 7.977, 7.259], [8.336, 10.137, 13.386], [0.84, 8.941, 5.026], [6.609, 7.968, 9.45], [0.318, 1.193, 11.619], [9.417, 9.672, 12.3], [0.309, 2.538, 12.515], [6.382, 10.398, 5.48], [2.355, 1.893, 7.741], [0.139, 7.799, 10.202], [4.089, 2.298, 9.681], [6.705, 2.055, 12.077], [8.192, 1.866, 5.686], [4.62, 1.005, 10.498], [2.261, 3.598, 5.757], [1.282, 7.23, 9.171], [8.988, 4.465, 5.53], [0.675, 4.325, 10.384], [7.589, 6.96, 10.241], [3.817, 1.96, 23.568], [6.679, 2.43, 18.212], [2.528, 3.713, 23.938], [5.148, 7.12, 18.579], [1.152, 3.712, 22.469], [0.03, 8.962, 22.172], [7.809, 5.455, 21.978], [7.804, 8.957, 21.977], [3.794, 3.769, 20.326], [3.814, 8.96, 23.569], [6.578, 5.401, 18.233], [5.283, 5.461, 22.171], [4.968, 7.21, 23.99], [6.605, 3.785, 20.369], [2.556, 8.96, 21.986], [5.229, 3.706, 18.914], [1.158, 5.487, 18.367], [7.78, 5.247, 16.303], [0.236, 7.178, 11.701], [7.774, 7.209, 23.93], [7.042, 0.215, 20.144], [4.047, 5.293, 18.367], [1.151, 7.213, 22.47], [9.118, 5.802, 17.905], [2.523, 0.21, 23.94], [2.636, 8.878, 19.79], [10.193, 8.315, 16.317], [3.82, 5.46, 23.566], [7.441, 7.232, 15.885], [6.403, 3.712, 22.464], [3.781, 7.125, 20.056], [10.214, 7.213, 23.994], [4.97, 3.711, 23.991], [2.526, 7.213, 23.942], [6.17, 9.495, 15.834], [1.288, 3.624, 20.238], [9.062, 8.96, 23.561], [2.559, 5.464, 21.985], [0.032, 1.963, 22.172], [5.278, 8.963, 22.174], [4.441, 1.716, 19.073], [9.064, 1.962, 23.562], [2.492, 1.964, 15.986], [8.236, 9.084, 16.697], [4.966, 0.212, 23.993], [2.654, 2.031, 19.886], [7.772, 0.213, 23.926], [10.212, 0.211, 23.99], [0.091, 7.348, 18.535], [7.242, 8.984, 13.47], [7.775, 3.714, 23.939], [6.555, 7.163, 20.304], [6.395, 0.212, 22.461], [7.806, 1.969, 21.978], [7.865, 8.791, 19.875], [0.035, 5.463, 22.177], [10.217, 3.71, 23.992], [1.817, 0.223, 20.289], [1.149, 0.212, 22.468], [9.064, 5.459, 23.564], [1.63, 8.542, 18.182], [9.066, 3.898, 19.84], [6.398, 7.212, 22.46], [1.283, 7.223, 20.327], [2.627, 5.442, 19.841], [9.692, 1.783, 18.791], [2.02, 2.403, 17.946], [2.558, 1.958, 21.987], [7.973, 5.565, 19.786], [5.28, 1.963, 22.173], [7.945, 2.074, 19.709], [3.937, 2.954, 14.972], [5.763, 7.818, 15.5], [9.153, 5.177, 14.777], [6.794, 8.492, 18.174], [9.156, 7.158, 20.116], [3.981, 0.783, 16.589], [1.81, 5.941, 13.738], [4.203, 4.687, 12.875], [5.599, 0.255, 17.727], [9.279, 9.04, 18.502], [7.652, 0.348, 17.318], [6.112, 4.665, 15.366], [4.634, 7.287, 16.655], [1.236, 0.471, 15.558], [0.368, 9.514, 15.246], [0.935, 3.468, 15.912], [9.869, 2.423, 13.829], [2.479, 4.654, 12.725], [9.886, 3.641, 15.1], [1.202, 8.774, 13.938], [1.467, 7.432, 12.889], [9.114, 10.093, 14.845], [0.047, 3.593, 18.234], [8.879, 3.403, 16.575], [5.178, 3.866, 14.127], [4.407, 9.24, 18.846]]}, "run_times": ["melt and quench of 2 cells with the learned potential PET-MAD, 64 runs (169 atoms): 3,075 to 6,263 s each on 4 vCPUs (AMD EPYC, Intel Xeon).", "r²SCAN relaxation, 128 runs (169 atoms): 196 to 2,552 s each on 16 vCPUs (AMD EPYC, Intel Xeon).", "HSE06 single point, 4 runs (169 atoms): 433 to 587 s each on 16 vCPUs (AMD EPYC)."]}